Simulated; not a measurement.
{"formula": "Au2ZnGa8", "space_group": "C2/m", "property": "orbital make-up of the electronic states", "method": {"name": "r²SCAN, with Löwdin's projections of the states", "program": "our DFT code", "known_error": "In our tests on 61 crystals, our DFT code and VASP agreed within 0.05 eV on a centre and 1 point on a share nine times in ten, but another choice of orbitals often changes a share by 10 to 60% of itself, and typically moves a centre by 0.1 eV, or by 0.3 for an early metal's d and 0.7 for a metal's p."}, "notes": ["Our DFT code projects the states on free atoms' orbitals, made orthogonal by Löwdin's method, and our own script averages over energy, so counts and shares are approximate.", "A shell's centre is the mean energy of the middle 80% of its filled states, over all its element's atoms, and its marks are the means around their 10% and 90% points. Its count includes its share of the bonds, so a formally empty shell has one too.", "In our tests against measurement (in arXiv:1505.05245 and arXiv:2007.11150), r²SCAN put the d states of Zn and Cd 1.6 to 3.2 eV too high.", "Energies are from the Fermi level, and states are counted down to −12 eV, or −17 for Zn 3d, Ga 4s and Ga 4p. A shell may have gaps between its marks, so its centre is a mean and needn't be a level. Weight in a distant band can pull a mark far out, and the centre too.", "Densities of states are of both spins, and are converged to about 5%, except beside narrow peaks and in dips. Those at the Fermi level are averaged over about 0.1 eV, so beside a steep edge they take in its tail.", "The rest of the states lies in shells that aren't named, such as most elements' outer s, or in no orbital, as between the atoms. Most metals' empty p shells aren't projected on, so their neighbours' counts and shares take in part of that weight.", "These states are calculated without spin–orbit coupling, which would split Au 5d."], "structure": {"cell": {"a": 10.988, "b": 8.3, "c": 4.604, "beta": 100.45}, "sites": [["Au", "4i", 0.1335, 0, 0.5817], ["Zn", "2a", 0, 0, 0], ["Ga", "4i", 0.2496, 0, 0.1406], ["Ga", "4i", 0.3766, 0, 0.6961], ["Ga", "8j", 0.0678, 0.2887, 0.78]], "relaxed_in": "r²SCAN", "starting_structure": "a calculated one from the Alexandria database"}, "values": {"filled_shells": {"Au 5d": {"electrons_per_atom": 9.6, "centre_eV": -5.29, "lower_mark_eV": -6.8, "upper_mark_eV": -3.7}, "Zn 3d": {"electrons_per_atom": 9.9, "centre_eV": -7.96, "lower_mark_eV": -8.3, "upper_mark_eV": -7.0}, "Ga 4s": {"electrons_per_atom": 1.2, "centre_eV": -6.0, "lower_mark_eV": -10.2, "upper_mark_eV": -1.4}, "Ga 4p": {"electrons_per_atom": 2.0, "centre_eV": -3.99, "lower_mark_eV": -8.9, "upper_mark_eV": -0.6}}, "states_at_the_fermi_level_per_eV_per_atom": 0.29, "mean_states_per_eV_per_atom_in_ranges_from_the_fermi_level": {"−1.5 to 0 eV": 0.35, "−0.3 to 0 eV": 0.3, "0 to 0.3 eV": 0.31, "0 to 1.5 eV": 0.3}, "shares_at_the_fermi_level_percent": {"Ga 4p": 68, "Ga 4s": 18, "Au 5d": 5, "the rest": 9}, "states_at_the_fermi_level_per_eV_per_atom_of_its_element": {"Au 5d": 0.076, "Zn 3d": 0.011, "Ga 4s": 0.072, "Ga 4p": 0.28}}, "ground_state": {"method": "r²SCAN", "program": "our DFT code", "energy_above_hull_meV_per_atom": 122, "magnetic_order": "none"}, "notes_on_the_results": {"notes": ["Within 1.5 eV of the Fermi level the density of states, per eV and atom and averaged over about 0.1 eV, is highest (0.41) at −0.85 eV. Within 1.5 eV of the Fermi level it is lowest (0.24) at +0.60 eV."]}, "run_times": {"this_property": ["Our DFT code, r²SCAN single point with density of states (11 atoms, 288 k-points, 1,500-point k-mesh for the density of states): 75 s on 16 vCPUs (Intel Xeon)."]}}